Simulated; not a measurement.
{"material": "P6₄22 TaSi₂(10-11) on I4/mcm Ta₅Si₃(110)", "family": "joints between two conductors", "design": {"substrate": "Ta5Si3", "film": "TaSi2", "fit": 1}, "method": "One abrupt interface between two stoichiometric slabs in vacuum, at 0 K, with the film strained to the substrate. Indices are on the axes of each space group's standard setting. Each crystal was relaxed beforehand in r²SCAN+rVV10 in VASP. The learned potential PET-MAD ranked its faces and endings, and with D3 chose the arrangement, and but for magnetic metals and some other magnets set the film's thinning and inner displacements and each slab's far face, which DFT holds as they are. r²SCAN+rVV10 in our DFT code (PAW, 480 eV, dipole correction) relaxed up to 6 Å on each side of the interface, and the same atoms of each slab alone, for up to three pairs of endings. The values are those of the pair with the highest work of separation less the cost of its two cuts, which is the potential's less what the bare slabs gain in DFT.", "check_against_measurements": {"summary": "The works were compared with published values for 30 pairs. The 6 pairs of solid elements, whose values rest on estimated surface energies, were 0.27 J/m² off (root mean square), but the 24 of a metal on a carbide, nitride or boride, mostly measured as liquid drops and then raised by 28% (the median by which the solid metals' calculated surface energies exceed their liquids' measured surface tensions), were 1.3 J/m² too high on average, and their differences hardly beat predicting none (1.15 against 1.26 J/m²). The work functions of 41 faces, nearly all of elements, were 0.31 eV off, and 0.11 eV too low on average. Works between other compounds, and the distance, are unchecked. About a fifth of the library was added after this comparison: most of its magnets, ordered alloys and semimetals, every crystal of over 24 atoms, and those with Pr, Nd or a noble gas.", "properties": {"work of separation": {"bar": "missed, with an error in a change of 1.18 J/m², against a bar of 0.45 and 1.44 for predicting no change", "least_change_taken_as_resolved": "1.45 J/m²"}, "contact potential": {"bar": "missed, with an error in a change of 0.41 eV, against a bar of 0.30 and 0.82 for predicting no change", "least_change_taken_as_resolved": "0.45 eV"}}}, "warnings": ["Nothing tests how far the two crystals would react in time, or whether this interface could be grown. Other faces, endings or oxygen contents can give very different values."], "caution": "Some of these results are doubtful; see the notes after them.", "substrate": {"formula": "Ta5Si3", "space_group": "I4/mcm", "lattice_lengths_A": [9.935, 9.935, 5.081], "face": "(110)", "cells_in_the_ending": 1, "outer_planes_before_relaxing": "Ta₂, Ta₂Si at 1.0 Å, Si₂ at 2.1 Å", "on_the_relaxed_bare_face": "each element's outermost atom lies at a depth of 0.0 Å for Ta and 0.5 Å for Si", "bare_work_function_eV": 4.25}, "film": {"formula": "TaSi2", "space_group": "P6_422", "lattice_lengths_A": [4.767, 4.767, 6.553], "face": "(10-11)", "cells_in_the_ending": 1, "outer_planes_before_relaxing": "Si₂, Si at 0.7 Å, TaSi at 1.2 Å, Ta at 1.8 Å", "on_the_relaxed_bare_face": "each element's outermost atom lies at a depth of 0.0 Å for Si and 1.3 Å for Ta", "note": "The lattice lengths are the unstrained crystal's, and the bare levels the strained film's.", "bare_work_function_eV": 5.0}, "fit": "3 cells of TaSi₂(10-11) on 3 of Ta₅Si₃(110), with [01-1-1] along [1-13], in 107.1 Å² and 204 atoms; the film is strained by −1.6% and −1.8% in the plane and +0.8% along its normal", "values": {"work_of_separation_J_per_m2": 4.26, "shortest_distance_across_A": 2.41, "contact_potential_eV": 0.75}, "standard_errors": {"work_of_separation_J_per_m2": 0.11, "contact_potential_eV": 0.17, "shortest_distance_across_A": 0.03}, "definitions": {"work_of_separation_J_per_m2": "The energy to part the interface into two relaxed slabs, with the film still strained.", "shortest_distance_across_A": "The shortest distance between an atom of the substrate and one of the film.", "contact_potential_eV": "The film's work function less the substrate's, on the bare faces that join.", "standard_errors": "Rough allowances for tied endings, a field in a slab, charge in r²SCAN's bands or a semimetal's gap on the k-mesh. They aren't statistical, and leave out the method's own error."}, "search": ["the learned potential PET-MAD, with D3's dispersion, relaxed 72 placings of 9 pairs of endings, and has a work of separation of 4.71 J/m² for this one", "Ta₅Si₃ ends, before relaxing and in one cell of its face, in Ta₂, Ta₂Si at 1.0 Å, Si₂ at 2.1 Å", "TaSi₂ ends, before relaxing and in one cell of its face, in Si₂, Si at 0.7 Å, TaSi at 1.2 Å, Ta at 1.8 Å", "TaSi₂ is chiral, and the search may have laid it in either hand"], "other_endings": ["in the same DFT with TaSi₂ ending in Si, Si at 0.7 Å, TaSi at 1.2 Å, Ta at 1.8 Å (the cut goes through a plane of Si₂, and leaves it partly filled, with Si), which ranks 0.08 J/m² behind: contact potential +0.41 eV and work of separation 4.03 J/m², with a bare work function of 4.66 eV for TaSi₂ and Si–Si nearest across (its joined cell's furthest atom, of Si, moved 1.96 Å; less sure, for a rearranged joined cell)", "in the same DFT with Ta₅Si₃ ending in Ta₂Si, Ta₂ at 1.1 Å, Ta₂Si₂ at 2.5 Å and TaSi₂ ending in Si, Si at 0.7 Å, TaSi at 1.2 Å, Ta at 1.8 Å (the cut goes through a plane of Si₂, and leaves it partly filled, with Si), which ranks 0.32 J/m² behind: contact potential +0.53 eV and work of separation 3.79 J/m², with a bare work function of 4.13 eV for Ta₅Si₃, a bare work function of 4.66 eV for TaSi₂ and Si–Si nearest across (its joined cell's furthest atom, of Si, moved 2.08 Å; less sure, for a rearranged joined cell)", "another pair of endings ties with the first, in this ranking or in the potential's alone, so its values could have come first"], "bonding": "shortest distance across 2.41 Å (Si–Si, the film's atom first); contacts within 1.17 times their covalent radii and 0.7 Å of both atoms' shortest: Si–Si 1.9 per nm² at 2.41–2.46 Å, Si–Ta 32.7 per nm² at 2.47–3.28 Å, Ta–Ta 3.7 per nm² at 2.79–3.19 Å, Ta–Si 0.9 per nm² at 2.96 Å", "structure": {"cell_A": [[7.621, 7.025, 0.0], [-7.621, 7.025, 0.0], [0.0, 0.0, 40.32]], "symbols": "Ta Ta Si Si Ta Ta Si Ta Ta Si Si Ta Ta Si Ta Ta Ta Ta Si Si Ta Ta Si Ta Ta Si Si Ta Ta Si Ta Ta Ta Ta Si Si Ta Ta Si Ta Ta Si Si Ta Ta Si Ta Ta Ta Ta Si Si Ta Ta Si Ta Ta Si Si Ta Ta Si Ta Ta Ta Ta Si Si Ta Ta Si Ta Ta Si Si Ta Ta Si Ta Ta Ta Ta Si Si Ta Ta Si Ta Ta Si Si Ta Ta Si Ta Ta Si Si Ta Ta Ta Si Si Si Si Si Si Ta Ta Ta Si Si Si Si Si Si Ta Ta Ta Si Si Si Si Si Si Ta Ta Ta Si Si Si Si Si Si Ta Ta Ta Si Si Si Si Si Si Ta Ta Ta Si Si Si Si Si Si Ta Ta Ta Si Si Si Si Si Si Ta Ta Ta Si Si Si Si Si Si Ta Ta Ta Si Si Si Si Si Si Ta Ta Ta Si Si Si Si Si Si Ta Ta Ta Si Si Si Si Si Si Ta Ta Ta Si Si Si Si", "substrate_atoms": 96, "positions_from_the_learned_potential_A": [[-3.81, 3.51, 6.76], [1.27, 10.54, 6.77], [-5.08, 5.8, 6.63], [2.54, 8.26, 6.64], [0.0, 13.02, 7.96], [0.0, 8.06, 7.97], [-0.01, 10.54, 8.99], [2.54, 9.11, 9.18], [-5.08, 4.94, 9.18], [1.27, 7.03, 10.09], [-1.27, 7.02, 10.09], [-0.0, 11.99, 11.15], [0.0, 9.09, 11.15], [2.54, 10.54, 11.32], [2.54, 8.04, 12.2], [-5.08, 6.01, 12.2], [1.27, 10.54, 13.64], [3.81, 10.54, 13.64], [0.0, 12.86, 13.64], [-0.0, 8.21, 13.64], [-5.07, 6.01, 15.1], [2.54, 8.05, 15.09], [2.55, 10.54, 16.05], [-0.01, 9.12, 16.12], [-0.0, 11.96, 16.11], [-1.27, 7.03, 17.08], [1.3, 7.13, 17.17], [-5.12, 4.94, 18.39], [2.48, 9.11, 18.37], [-0.56, 10.56, 18.21], [-0.19, 8.1, 19.17], [-0.22, 13.0, 19.2], [-1.27, 10.54, 6.76], [-3.81, 10.54, 6.77], [5.08, 5.8, 6.63], [-2.54, 8.26, 6.64], [2.54, 6.0, 7.96], [-5.08, 8.06, 7.97], [2.53, 3.52, 8.99], [-2.54, 9.11, 9.18], [5.08, 4.94, 9.18], [-3.81, 7.03, 10.09], [-6.35, 7.02, 10.09], [2.54, 4.96, 11.15], [-5.08, 9.09, 11.15], [-2.54, 10.54, 11.32], [-2.54, 8.04, 12.2], [5.08, 6.01, 12.2], [3.81, 3.51, 13.64], [-1.27, 10.54, 13.64], [2.54, 5.84, 13.64], [-5.08, 8.21, 13.64], [5.05, 6.0, 15.06], [-2.57, 8.02, 15.08], [-2.51, 10.5, 15.91], [-5.05, 9.07, 16.2], [2.54, 4.98, 16.19], [-6.33, 6.91, 17.17], [-3.81, 6.92, 17.21], [4.88, 4.95, 17.98], [-2.72, 9.09, 18.11], [2.49, 3.49, 18.66], [-5.11, 7.76, 19.37], [2.6, 6.25, 19.34], [1.27, 3.51, 6.76], [-1.27, 3.51, 6.77], [-0.0, 5.8, 6.63], [-0.0, 1.23, 6.64], [-2.54, 6.0, 7.96], [5.08, 8.06, 7.97], [-2.55, 3.52, 8.99], [-0.0, 2.09, 9.18], [-0.0, 4.94, 9.18], [6.35, 7.03, 10.09], [3.81, 7.02, 10.09], [-2.54, 4.96, 11.15], [5.08, 9.09, 11.15], [0.0, 3.51, 11.32], [0.0, 1.02, 12.2], [0.0, 6.01, 12.2], [-1.27, 3.51, 13.64], [1.27, 3.51, 13.64], [-2.54, 5.84, 13.64], [5.08, 8.21, 13.64], [0.03, 6.02, 15.06], [0.04, 1.02, 15.07], [-0.06, 3.53, 15.87], [5.08, 9.13, 16.12], [-2.54, 4.93, 16.12], [3.8, 7.14, 17.18], [6.34, 7.02, 17.08], [0.22, 4.98, 17.97], [0.21, 2.06, 17.92], [-1.92, 3.51, 18.24], [5.28, 8.17, 19.16], [-2.3, 5.89, 19.17], [-1.43, 9.44, 33.69], [-4.27, 8.19, 33.17], [0.83, 10.62, 33.04], [-2.07, 11.73, 32.52], [-5.0, 5.9, 31.96], [0.11, 12.98, 32.24], [-2.75, 9.39, 31.54], [-0.59, 10.52, 30.82], [1.92, 10.55, 30.78], [4.08, 4.71, 30.18], [-6.43, 5.96, 29.71], [-1.36, 8.24, 29.64], [-4.25, 9.41, 29.06], [0.47, 10.59, 28.47], [-2.08, 10.64, 28.45], [2.7, 4.72, 27.97], [-2.76, 8.2, 27.35], [-0.25, 12.89, 27.31], [1.91, 11.75, 26.69], [-0.93, 10.64, 26.2], [-3.5, 10.59, 26.14], [1.23, 9.4, 25.56], [-1.67, 8.25, 24.99], [-4.25, 8.32, 24.99], [0.57, 11.73, 24.46], [2.74, 3.53, 23.77], [-2.38, 10.54, 23.75], [-0.2, 9.4, 23.18], [-3.13, 8.3, 22.81], [2.0, 10.59, 22.61], [-0.84, 11.79, 22.09], [-3.79, 10.48, 21.21], [-6.28, 5.99, 21.28], [-1.28, 9.63, 20.89], [0.89, 10.65, 20.14], [-2.84, 8.03, 20.47], [6.19, 7.1, 33.69], [3.35, 5.85, 33.17], [0.83, 1.26, 33.04], [-2.07, 2.37, 32.52], [2.63, 3.56, 31.96], [0.11, 3.61, 32.24], [4.87, 7.05, 31.54], [-0.59, 1.16, 30.82], [-5.7, 8.2, 30.78], [4.08, 9.39, 30.18], [1.19, 3.62, 29.71], [6.26, 5.9, 29.64], [3.37, 7.07, 29.06], [0.47, 1.22, 28.47], [5.54, 8.3, 28.45], [2.7, 9.4, 27.97], [4.86, 5.86, 27.35], [-0.25, 3.52, 27.31], [1.91, 2.38, 26.69], [-0.93, 1.27, 26.2], [4.12, 8.25, 26.14], [-6.36, 7.07, 25.6], [5.94, 5.88, 25.01], [3.37, 5.96, 24.98], [0.59, 2.39, 24.5], [2.7, 8.2, 23.82], [5.22, 8.14, 23.87], [7.51, 7.04, 23.35], [4.51, 5.92, 22.78], [-5.62, 8.25, 22.62], [-0.9, 2.41, 22.3], [3.87, 8.22, 21.56], [1.28, 3.59, 21.63], [6.3, 7.18, 21.35], [0.32, 1.5, 20.34], [4.93, 5.68, 20.35], [-1.43, 4.75, 33.69], [3.35, 10.53, 33.17], [0.83, 5.94, 33.04], [-2.07, 7.05, 32.52], [2.63, 8.24, 31.96], [0.11, 8.3, 32.24], [-2.75, 4.71, 31.54], [-0.59, 5.84, 30.82], [1.92, 5.86, 30.78], [-3.54, 7.05, 30.18], [1.19, 8.3, 29.71], [-1.36, 3.56, 29.64], [-4.25, 4.73, 29.06], [0.47, 5.91, 28.47], [-2.08, 5.95, 28.45], [-4.92, 7.06, 27.97], [-2.76, 3.52, 27.35], [-0.25, 8.2, 27.31], [1.91, 7.06, 26.69], [-0.93, 5.96, 26.2], [-3.5, 5.91, 26.14], [1.24, 4.73, 25.59], [-1.66, 3.56, 25.02], [3.39, 10.64, 24.97], [0.56, 7.07, 24.44], [-4.91, 5.86, 23.84], [-2.4, 5.83, 23.83], [-0.21, 4.77, 23.29], [-3.12, 3.56, 22.74], [1.99, 5.92, 22.6], [-0.94, 7.1, 22.09], [-3.8, 5.85, 21.57], [1.37, 8.22, 21.23], [-1.57, 4.56, 21.19], [0.35, 5.8, 20.38], [-3.65, 3.5, 20.02]], "relaxed_positions_A": [[-3.81, 3.51, 6.76], [1.27, 10.54, 6.77], [-5.08, 5.8, 6.63], [2.54, 8.26, 6.64], [0.0, 13.02, 7.96], [0.0, 8.06, 7.97], [-0.01, 10.54, 8.99], [2.54, 9.11, 9.18], [-5.08, 4.94, 9.18], [1.27, 7.03, 10.09], [-1.27, 7.02, 10.09], [-0.0, 11.99, 11.15], [0.0, 9.09, 11.15], [2.54, 10.54, 11.32], [2.54, 8.04, 12.2], [-5.08, 6.01, 12.2], [1.27, 10.54, 13.64], [3.81, 10.54, 13.64], [0.0, 12.86, 13.64], [0.0, 8.21, 13.64], [-5.08, 6.01, 15.11], [2.53, 8.05, 15.1], [2.54, 10.55, 16.06], [-0.02, 9.11, 16.13], [-0.03, 11.98, 16.11], [-1.28, 7.02, 17.1], [1.28, 7.11, 17.18], [-5.12, 4.91, 18.41], [2.46, 9.13, 18.36], [-0.52, 10.56, 18.22], [-0.19, 8.09, 19.19], [-0.24, 13.01, 19.24], [-1.27, 10.54, 6.76], [-3.81, 10.54, 6.77], [5.08, 5.8, 6.63], [-2.54, 8.26, 6.64], [2.54, 6.0, 7.96], [-5.08, 8.06, 7.97], [2.53, 3.52, 8.99], [-2.54, 9.11, 9.18], [5.08, 4.94, 9.18], [-3.81, 7.03, 10.09], [-6.35, 7.02, 10.09], [2.54, 4.96, 11.15], [-5.08, 9.09, 11.15], [-2.54, 10.54, 11.32], [-2.54, 8.04, 12.2], [5.08, 6.01, 12.2], [3.81, 3.51, 13.64], [-1.27, 10.54, 13.64], [2.54, 5.84, 13.64], [-5.08, 8.21, 13.64], [5.03, 6.01, 15.07], [-2.58, 8.02, 15.09], [-2.48, 10.5, 15.93], [-5.05, 9.05, 16.24], [2.53, 4.99, 16.21], [-6.35, 6.91, 17.2], [-3.82, 6.91, 17.22], [4.86, 4.95, 18.0], [-2.72, 9.07, 18.13], [2.48, 3.5, 18.67], [-5.11, 7.77, 19.37], [2.58, 6.27, 19.34], [1.27, 3.51, 6.76], [-1.27, 3.51, 6.77], [-0.0, 5.8, 6.63], [-0.0, 1.23, 6.64], [-2.54, 6.0, 7.96], [5.08, 8.06, 7.97], [-2.55, 3.52, 8.99], [-0.0, 2.09, 9.18], [-0.0, 4.94, 9.18], [6.35, 7.03, 10.09], [3.81, 7.02, 10.09], [-2.54, 4.96, 11.15], [5.08, 9.09, 11.15], [0.0, 3.51, 11.32], [0.0, 1.02, 12.2], [0.0, 6.01, 12.2], [-1.27, 3.51, 13.64], [1.27, 3.51, 13.64], [-2.54, 5.84, 13.64], [5.08, 8.21, 13.64], [0.03, 6.01, 15.08], [0.04, 1.01, 15.09], [-0.06, 3.52, 15.9], [5.07, 9.12, 16.12], [-2.54, 4.93, 16.12], [3.78, 7.14, 17.18], [6.33, 7.03, 17.1], [0.19, 4.97, 18.01], [0.2, 2.06, 17.98], [-1.96, 3.51, 18.26], [5.21, 8.16, 19.17], [-2.34, 5.89, 19.18], [-1.36, 9.44, 33.8], [-4.2, 8.19, 33.28], [0.9, 10.63, 33.15], [-2.0, 11.74, 32.63], [-4.93, 5.91, 32.07], [0.18, 12.98, 32.35], [-2.68, 9.39, 31.65], [-0.52, 10.53, 30.93], [1.99, 10.55, 30.89], [4.15, 4.72, 30.29], [-6.36, 5.96, 29.82], [-1.29, 8.25, 29.75], [-4.18, 9.42, 29.17], [0.54, 10.6, 28.59], [-2.01, 10.64, 28.56], [2.77, 4.72, 28.09], [-2.69, 8.2, 27.46], [-0.18, 12.89, 27.42], [1.98, 11.75, 26.8], [-0.86, 10.65, 26.31], [-3.43, 10.59, 26.26], [1.3, 9.4, 25.66], [-1.6, 8.27, 25.08], [-4.19, 8.31, 25.07], [0.63, 11.74, 24.52], [2.78, 3.54, 23.84], [-2.31, 10.55, 23.85], [-0.14, 9.4, 23.22], [-3.06, 8.34, 22.89], [2.05, 10.59, 22.63], [-0.79, 11.8, 22.14], [-3.78, 10.51, 21.29], [-6.23, 6.0, 21.29], [-1.28, 9.65, 20.93], [0.87, 10.64, 20.19], [-2.86, 8.05, 20.52], [6.26, 7.1, 33.8], [3.42, 5.85, 33.28], [0.9, 1.26, 33.15], [-2.0, 2.37, 32.63], [2.69, 3.56, 32.07], [0.18, 3.62, 32.35], [4.94, 7.05, 31.65], [-0.52, 1.16, 30.93], [-5.63, 8.21, 30.89], [4.15, 9.4, 30.29], [1.26, 3.62, 29.82], [6.33, 5.91, 29.75], [3.44, 7.07, 29.17], [0.54, 1.23, 28.59], [5.61, 8.3, 28.56], [2.77, 9.41, 28.09], [4.93, 5.86, 27.46], [-0.18, 3.52, 27.42], [1.98, 2.39, 26.8], [-0.86, 1.28, 26.31], [4.19, 8.25, 26.26], [-6.31, 7.06, 25.69], [6.02, 5.89, 25.1], [3.44, 5.96, 25.06], [0.66, 2.38, 24.56], [2.76, 8.19, 23.9], [5.29, 8.15, 23.94], [7.57, 7.04, 23.38], [4.57, 5.94, 22.85], [-5.56, 8.26, 22.64], [-0.84, 2.42, 22.35], [3.9, 8.22, 21.63], [1.3, 3.64, 21.61], [6.28, 7.19, 21.37], [0.36, 1.41, 20.4], [4.92, 5.66, 20.38], [-1.36, 4.76, 33.8], [3.42, 10.54, 33.28], [0.9, 5.95, 33.15], [-2.0, 7.05, 32.63], [2.69, 8.25, 32.07], [0.18, 8.3, 32.35], [-2.68, 4.71, 31.65], [-0.52, 5.85, 30.93], [1.99, 5.87, 30.89], [-3.47, 7.06, 30.29], [1.26, 8.3, 29.82], [-1.29, 3.56, 29.75], [-4.18, 4.73, 29.17], [0.54, 5.91, 28.59], [-2.01, 5.96, 28.56], [-4.85, 7.07, 28.09], [-2.69, 3.52, 27.46], [-0.18, 8.21, 27.42], [1.98, 7.07, 26.8], [-0.86, 5.96, 26.31], [-3.43, 5.91, 26.26], [1.31, 4.72, 25.69], [-1.59, 3.56, 25.11], [3.45, 10.64, 25.05], [0.62, 7.06, 24.53], [-4.85, 5.85, 23.93], [-2.33, 5.85, 23.91], [-0.14, 4.77, 23.34], [-3.06, 3.58, 22.82], [2.03, 5.92, 22.66], [-0.92, 7.11, 22.13], [-3.75, 5.89, 21.66], [1.4, 8.18, 21.27], [-1.52, 4.59, 21.24], [0.37, 5.8, 20.44], [-3.63, 3.49, 20.06]], "largest_force_eV_per_A": 0.068}, "notes_on_the_results": {"warnings": ["The joined cell has rearranged, moving an atom of Si in TaSi₂ by 1.8 Å, and another search could end elsewhere."]}, "run_times": ["structure search with the learned potential PET-MAD and D3 (204 atoms): 687 s on 16 vCPUs (AMD EPYC).", "r²SCAN+rVV10 relaxation of a slab in our DFT code, 7 runs (96 to 204 atoms): 79 to 659 s each on 16 vCPUs (AMD EPYC).", "r²SCAN+rVV10 single point of a slab in our DFT code, 3 runs (204 atoms): 233 to 462 s each on 60 vCPUs (Intel Xeon).", "r²SCAN+rVV10 single point of a slab in our DFT code, 4 runs (96 to 108 atoms): 93 to 139 s each on 16 vCPUs (AMD EPYC, Intel Xeon)."]}